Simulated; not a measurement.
{"formula": "Cr2SnTe4", "space_group": "Fd-3m", "property": "plasma frequency and Fermi velocity", "method": {"name": "r²SCAN+rVV10", "program": "The DFT code and BoltzTraP2 26.3.1", "known_error": "In our tests on 28 metals, its plasma frequencies missed the measured ones by 13% in the median and were mostly too high, most of all in the magnets Fe and FeSn, at 1.7 and 2.6 times the measured."}, "notes": ["BoltzTraP2 interpolated the bands from 56 irreducible k-points. The sums over the Fermi surface are at 300 K, without spin–orbit coupling. The plasma frequency is Drude's, unscreened. All electrons are taken to have one mean free path λ, which isn't calculated. Correlations that make electrons heavier are left out.", "These are the figures of the magnetic order that is given, and can change much with that order.", "The remaining notes are on the crystal's structure and ground state.", "r²SCAN+rVV10 can give a metal moments that are too large, or that the real one lacks, and can choose the wrong order."], "structure": {"origin_choice": 2, "cell": {"a": 11.86}, "sites": [["Cr", "16c", 0, 0, 0], ["Sn", "8b", 0.375, 0.375, 0.375], ["Te", "32e", 0.233, 0.233, 0.233]], "relaxed_in": "r²SCAN+rVV10", "starting_structure": "a calculated one from the Alexandria database"}, "values": {"plasma_frequency_eV": 2.28, "rms_fermi_velocity_1e5_m_per_s": 3.18, "resistivity_times_mean_free_path_1e-16_ohm_m2": 31.7, "spin_polarisation_of_current_percent": 18}, "ground_state": {"method": "r²SCAN+rVV10", "program": "dft", "energy_above_hull_meV_per_atom": 92, "magnetic_order": "ferromagnetic"}, "notes_on_the_results": {"notes": ["The mean plasma frequency is 1.75 eV for the majority spin and 1.46 eV for the minority spin, which add in squares. In these sums the two spins have 0.43 and 0.16 states per eV and atom, with root-mean-square velocities of 2.86 and 3.88 × 10⁵ m/s. With one relaxation time, the current's spin polarisation is 18%, in favour of the majority spin."]}, "run_times": {"this_property": ["r²SCAN+rVV10 single point with band energies, 5 runs (14 atoms, 6×6×6 k-mesh, spin-polarised): from 9 s (bands at 16 k-points) to 92 s (bands at 320 k-points) on 16 vCPUs, summing to 4.0 min.", "BoltzTraP2, band interpolation and Boltzmann transport, 3 runs (14 atoms, 8 bands): from 5 s (16 irreducible k-points) to 5 s (56 irreducible k-points) on 4 vCPUs (AMD EPYC), summing to 15 s.", "Together these used 66 vCPU-minutes."]}}